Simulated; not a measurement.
{"formula": "BaAu4Al8Ge", "space_group": "P4mm", "property": "Bader charges", "method": {"name": "r²SCAN, with Bader's analysis of the density", "program": "our DFT code", "known_error": "In our tests on over 100 crystals, our DFT code's and VASP's mean charges of an element differed by 0.01 e in the median, and by about 0.3 e at most, in perchlorates, where our DFT code's match a calculation with all the electrons."}, "notes": ["Sites are numbered by element in the order of the structure's list, and are given only where an element's atoms differ by 0.05 e or more.", "A Bader charge is not an oxidation state: in a salt it's usually smaller, and in an alloy it also counts how the atoms share the space.", "Our own script averages the atoms' charges, and gives any maximum of the density on a bond between two like atoms of a non-metal or metalloid to those atoms.", "Electrons between the atoms, as in an electride, count as an atom's unless the density has a maximum there.", "The values leave out spin–orbit coupling."], "values": {"mean_charges_e": {"Ba": 1.23, "Au": -3.38, "Al": 1.77, "Ge": -1.87}, "charges_of_unlike_sites_e": {"Au1": -3.88, "Au2": -3.72, "Au3": -3.66, "Au4": -2.24, "Al1": 1.66, "Al2": 1.84, "Al3": 1.84, "Al4": 1.73}, "mean_basin_volumes_Å3": {"Ba": 24.8, "Au": 37.4, "Al": 8.6, "Ge": 30.4}}, "structure": {"cell": {"a": 4.334, "c": 14.567}, "sites": [["Ba", "1a", 0, 0, 0], ["Au", "1a", 0, 0, 0.2915], ["Au", "1a", 0, 0, 0.6964], ["Au", "1b", 0.5, 0.5, 0.4948], ["Au", "1b", 0.5, 0.5, 0.894], ["Al", "2c", 0.5, 0, 0.196], ["Al", "2c", 0.5, 0, 0.3941], ["Al", "2c", 0.5, 0, 0.5967], ["Al", "2c", 0.5, 0, 0.796], ["Ge", "1b", 0.5, 0.5, 0.0884]], "relaxed_in": "r²SCAN", "starting_structure": "a calculated one, made by putting other elements into a structure from the Materials Project or the Crystallography Open Database and relaxing it with the learned potential PET-OMat"}, "ground_state": {"method": "r²SCAN", "program": "our DFT code", "energy_above_hull_meV_per_atom": 0, "magnetic_order": "none"}, "run_times": {"this_property": ["Our DFT code, r²SCAN single point with Bader charges (14 atoms, 324 k-points): 47 s on 4 vCPUs (AMD EPYC)."]}}